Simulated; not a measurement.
{"formula": "Li2PbMoCl8", "space_group": "P-1", "property": "effective masses", "method": {"name": "r²SCAN+U+rVV10 without spin–orbit coupling or phonons, as the bare bands' conductivity masses, averaged over each edge's carriers at 300 K", "program": "The DFT code and BoltzTraP2 26.3.1"}, "notes": ["A carrier's mass is the harmonic mean over directions.", "The distance to the next band is the least at one k-point, among the states within 0.1 eV of the edge.", "Spin–orbit coupling on its heavy atoms can change the masses markedly.", "The moments are held in their order, which a real crystal may have lost at 300 K. Another order, even of nearly the same energy, can halve or double a heavy mass.", "Values are capped at 50 mₑ. A heavier mass is only rough, and the interpolation's noise can make it far too light.", "These masses can depend strongly on the U, and with the same U two codes differed by a quarter in one of our tests. Real carriers in such a crystal may hop as small polarons, which are left out.", "The remaining notes are on the crystal's structure and ground state.", "r²SCAN+U+rVV10 can choose the wrong magnetic order, or give one to a crystal that really has none."], "caution": "Some of these results are doubtful; see the notes after them.", "structure": {"cell": {"a": 6.168, "b": 6.381, "c": 8.129, "alpha": 69.62, "beta": 90, "gamma": 80}, "sites": [["Li", "2i", 0.4614, 0.3384, 0.1864], ["Pb", "1a", 0, 0, 0], ["Mo", "1b", 0, 0, 0.5], ["Cl", "2i", 0.0822, 0.271, 0.2162], ["Cl", "2i", 0.1327, 0.2226, 0.6456], ["Cl", "2i", 0.3564, 0.7783, 0.5271], ["Cl", "2i", 0.4297, 0.7313, 0.068]], "relaxed_in": "r²SCAN+U+rVV10 (U = 2.7 eV on Mo)", "starting_structure": "a calculated one from the Alexandria database"}, "values": {"electron_mass_mₑ": 5.7, "electron_masses_by_direction_mₑ": {"at 5° from the normal to the bc plane": 2.4, "at 3° from b": 8.3, "normal to the ab plane": "over 50"}, "electron_density_of_states_mass_mₑ": 4.7, "effective_density_of_conduction_states_at_300_K_per_cm3": 2.6e+20, "distance_to_the_next_conduction_band_of_its_spin_eV": 1.24, "hole_mass_mₑ": 2.0, "hole_masses_by_direction_mₑ": {"along c": 0.86, "at 18° from the normal to the bc plane": 4.6, "at 26° from [110]": 6.8}, "hole_density_of_states_mass_mₑ": 3.6, "effective_density_of_valence_states_at_300_K_per_cm3": 1.7e+20, "distance_to_the_next_valence_band_of_its_spin_eV": 0.09}, "ground_state": {"method": "r²SCAN+U+rVV10", "program": "dft", "energy_above_hull_meV_per_atom": 51, "magnetic_order": "antiferromagnetic"}, "notes_on_the_results": {"notes": ["Electrons: 2.44 mₑ at 5° from the normal to the bc plane, 8.29 at 3° from b and 9000 normal to the ab plane, with a harmonic mean of 5.65. Their density-of-states mass, with all bands and valleys, is 4.69 mₑ. At the edge's own wavevector, the next band of its spin lies 1.29 eV higher. Among the states within 0.1 eV of the edge, that vertical distance falls to about 1.24 eV.", "The magnetic cell is twice as large as the crystal's primitive cell. That folds the bands, so the next band can be the same one, brought from another wavevector.", "The remaining notes are on the crystal's structure and ground state.", "The gap in r²SCAN+U+rVV10 may be too narrow, but a U on Mo or W can also open a gap in a crystal that is really a metal."], "on_the_method": {"known_error": "We have no test on magnets or on bands as narrow as its electrons', whose masses depend strongly on the functional and the U, and whose real carriers often hop as small polarons."}}, "run_times": {"this_property": ["r²SCAN+U+rVV10 single point with band energies, 6 runs (24 atoms, 72 k-points, spin-polarised): from 39 s (bands at 51 k-points) to 2.0 min (bands at 320 k-points) on 16 vCPUs (Intel Xeon), summing to 8.7 min.", "BoltzTraP2, band interpolation and Boltzmann transport (24 atoms, 8 bands, 570 irreducible k-points): 8 s on 4 vCPUs (AMD EPYC).", "Together these used 2.3 vCPU-hours."]}}